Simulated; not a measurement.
{"formula": "Rb3TeO4F", "space_group": "P-43m", "property": "relaxed structure and formation energy", "method": {"name": "r²SCAN", "program": "dft", "known_error": "On oxides and halides in our tests, it missed measured formation enthalpies by 0.07 eV per atom and volumes by 1% on average. Its competing phases and elements may have used any of our builds. Put on one zero, their energies agreed within 0.13 meV per atom in nine of ten, but about one magnetic run in fifty ended in another state."}, "notes": ["A learned potential took the relaxation's first steps, and DFT finished it. No distortion of lower symmetry was looked for, except any that an order of spins or orbitals brings, so the crystal may be unstable against one.", "The values with spin–orbit coupling rest on a further run, with no atom moved. All the others leave it out.", "The hull is built from a list of measured and predicted phases of these elements, in the same method. Most of those were relaxed by a learned potential and then loosely by DFT, which in a few left the potential's cell as it was.", "The formation energy is relative to bcc Rb, trigonal Te, O₂ molecules and F₂ molecules.", "Our list of phases has no other structure of this formula, so none was compared.", "The gap in r²SCAN is typically 20 to 30% too narrow, by our tests."], "structure": {"cell": {"a": 5.896}, "sites": [["Rb", "3c", 0, 0.5, 0.5], ["Te", "1a", 0, 0, 0], ["O", "4e", 0.1783, 0.1783, 0.1783], ["F", "1b", 0.5, 0.5, 0.5]], "relaxed_in": "r²SCAN", "before_relaxation": {"source": "a calculated one, made by putting other elements into a structure from the Materials Project or the Crystallography Open Database and relaxing it with the learned potential PET-OMat", "space_group": "P-43m", "cell": {"a": 5.997}, "sites": [["Rb", "3c", 0, 0.5, 0.5], ["Te", "1a", 0, 0, 0], ["O", "4e", 0.178, 0.178, 0.178], ["F", "1b", 0.5, 0.5, 0.5]]}}, "values": {"formation_energy_eV_per_atom": -1.8, "energy_above_hull_meV_per_atom": 18, "cohesive_energy_eV_per_atom": 3.66, "band_gap_eV": 3.72, "gap_is_direct": true, "least_direct_gap_eV": 3.72, "density_g_per_cm3": 3.78, "volume_Å3_per_atom": 22.78, "magnetic_order": "none", "formation_energy_with_spin_orbit_eV_per_atom": -1.794, "band_gap_with_spin_orbit_eV": 3.71, "least_direct_gap_with_spin_orbit_eV": 3.71, "dimensions_of_bonding": 3, "is_polar": false, "nearest_neighbours_Å": {"Te–O": 1.82, "Rb–O": 2.88, "Rb–F": 2.95}, "neighbours": {"Rb": "4 O at 2.88 Å and 2 F at 2.95 Å", "Te": "4 O at 1.82 Å [TeO₄ tetrahedron]", "O": "1 Te at 1.82 Å and 3 Rb at 2.88 Å", "F": "6 Rb at 2.95 Å"}, "lowest_mixture_of_other_formulas": [{"formula": "Rb2TeO4", "space_group": "P4_122", "share_of_atoms": 0.778, "formation_energy_eV_per_atom": -1.517, "structure_is_by_analogy": true}, {"formula": "RbF", "space_group": "Fm-3m", "share_of_atoms": 0.222, "formation_energy_eV_per_atom": -2.87, "structure_is_from": "the Materials Project"}], "energy_above_that_mixture_meV_per_atom": 18}, "notes_on_the_results": {"notes": ["No moments survive from a start with parallel spins.", "The band gap is direct, at Γ."]}, "run_times": {"relaxation_and_ground_state": ["The learned potential PET-MAD, first guess at the structure, which DFT may not use (9 atoms): 13 s on 4 vCPUs (AMD EPYC).", "r²SCAN single point, 3 runs (9 atoms): from 6 s (32 k-points) to 12 s (54 k-points, spin-polarised) on 4 vCPUs (Intel Xeon), summing to 29 s.", "r²SCAN relaxation (9 atoms, 54 k-points, 4 steps): 14 s on 4 vCPUs (Intel Xeon).", "r²SCAN single point with band energies, 2 runs (9 atoms, 54 k-points): 9 s (bands at 2 k-points) and 12 s (bands at 19 k-points) on 4 vCPUs (Intel Xeon).", "r²SCAN+SOC single point with band energies (9 atoms, 32 k-points, bands at 7 k-points): 15 s on 4 vCPUs (Intel Xeon).", "Together these used 6.1 vCPU-minutes."]}}